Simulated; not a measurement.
{"formula": "TiPdSi", "space_group": "P2_1/m", "property": "orbital make-up of the electronic states", "method": {"name": "r²SCAN, with Löwdin's projections of the states", "program": "our DFT code", "known_error": "In our tests on 61 crystals, our DFT code and VASP agreed within 0.05 eV on a centre and 1 point on a share nine times in ten, but another choice of orbitals often changes a share by 10 to 60% of itself, and typically moves a centre by 0.1 eV, or by 0.3 for an early metal's d and 0.7 for a metal's p."}, "notes": ["Our DFT code projects the states on free atoms' orbitals, made orthogonal by Löwdin's method, and our own script averages over energy, so counts and shares are approximate.", "A shell's centre is the mean energy of the middle 80% of its filled states, over all its element's atoms, and its marks are the means around their 10% and 90% points. Its count includes its share of the bonds, so a formally empty shell has one too.", "Energies are from the Fermi level, and states are counted down to −12 eV, or −17 for Ti 3d and Si 3p. A shell may have gaps between its marks, so its centre is a mean and needn't be a level. Weight in a distant band can pull a mark far out, and the centre too.", "Densities of states are of both spins, and are converged to about 5%, except beside narrow peaks and in dips. Those at the Fermi level are averaged over about 0.1 eV, so beside a steep edge they take in its tail.", "The rest of the states lies in shells that aren't named, such as most elements' outer s, or in no orbital, as between the atoms. Most metals' empty p shells aren't projected on, so their neighbours' counts and shares take in part of that weight."], "caution": "The crystal's structure or ground state is in some doubt; see the notes after the results.", "values": {"filled_shells": {"Ti 3d": {"electrons_per_atom": 2.9, "centre_eV": -1.98, "lower_mark_eV": -5.7, "upper_mark_eV": -0.4}, "Pd 4d": {"electrons_per_atom": 9.2, "centre_eV": -4.43, "lower_mark_eV": -6.2, "upper_mark_eV": -2.3}, "Si 3p": {"electrons_per_atom": 3.1, "centre_eV": -3.68, "lower_mark_eV": -6.2, "upper_mark_eV": -1.0}}, "states_at_the_fermi_level_per_eV_per_atom": 0.37, "mean_states_per_eV_per_atom_in_ranges_from_the_fermi_level": {"−1.5 to 0 eV": 0.58, "−0.3 to 0 eV": 0.33, "0 to 0.3 eV": 0.49, "0 to 1.5 eV": 0.89}, "shares_at_the_fermi_level_percent": {"Ti 3d": 74, "Pd 4d": 12, "Si 3p": 8, "the rest": 6}, "states_at_the_fermi_level_per_eV_per_atom_of_its_element": {"Ti 3d": 0.83, "Pd 4d": 0.13, "Si 3p": 0.092}}, "structure": {"cell": {"a": 6.407, "b": 3.768, "c": 10.985, "beta": 90.23}, "sites": [["Ti", "2e", 0.0236, 0.25, 0.2098], ["Ti", "2e", 0.5315, 0.25, 0.1182], ["Ti", "2e", 0.6528, 0.25, 0.4208], ["Pd", "2e", 0.0093, 0.25, 0.5922], ["Pd", "2e", 0.1463, 0.25, 0.9592], ["Pd", "2e", 0.6303, 0.25, 0.7056], ["Si", "2e", 0.2473, 0.25, 0.4173], ["Si", "2e", 0.2671, 0.25, 0.751], ["Si", "2e", 0.7532, 0.25, 0.9139]], "relaxed_in": "r²SCAN", "starting_structure": "a calculated one from the Alexandria database"}, "ground_state": {"method": "r²SCAN", "program": "our DFT code", "energy_above_hull_meV_per_atom": 10, "magnetic_order": "none"}, "notes_on_the_results": {"notes": ["Within 1.5 eV of the Fermi level the density of states, per eV and atom and averaged over about 0.1 eV, is highest (1.26) at +1.00 eV. Within 1.5 eV of the Fermi level it is lowest (0.29) at −0.35 eV.", "The remaining notes are on the crystal's structure and ground state.", "The crystal lies 10 meV per atom above another structure of this formula, one from the Materials Project in space group Pnma."]}, "run_times": {"this_property": ["Our DFT code, r²SCAN single point with density of states (18 atoms, 240 k-points, 1,020-point k-mesh for the density of states): 67 s on 16 vCPUs (AMD EPYC)."]}}